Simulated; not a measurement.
{"formula": "RbAgPaTe3", "space_group": "Cmcm", "property": "relaxed structure and formation energy", "method": {"name": "r²SCAN+rVV10", "program": "dft", "known_error": "On compounds of Pa to Cm in our tests, with or without rVV10, it missed over 50 measured formation enthalpies by 0.07 to 0.08 eV per atom and 147 volumes by 2.2% on average. Its competing phases and elements may have used any of our builds. Put on one zero, their energies agreed within 0.13 meV per atom in nine of ten, but about one magnetic run in fifty ended in another state."}, "notes": ["A learned potential took the relaxation's first steps, and DFT finished it. No distortion of lower symmetry was looked for, except any that an order of spins or orbitals brings, so the crystal may be unstable against one.", "The values with spin–orbit coupling rest on a further run, with no atom moved and the spins started along c. All the others leave it out. With Pa to Cm we haven't tested the coupling's effect on the formation energy against measurement, and it can differ much between functionals and between programs.", "The hull is built from a list of measured and predicted phases of these elements, in the same method. Most of those were relaxed by a learned potential and then loosely by DFT, which in a few left the potential's cell as it was.", "In our tests the cohesive energies of 22 transition metals missed by 0.4 eV per atom on average, and a compound carries its elements' errors in proportion.", "In our tests the cohesive energies of Th to Cm missed by up to 1 eV per atom.", "A label such as Te1 counts that element's sites, in the structure's order.", "The formation energy is relative to bcc Rb, fcc Ag, tetragonal Pa and trigonal Te.", "Our list of phases has no other structure of this formula, so none was compared.", "Few compounds of Pa have been made, so a missing competing phase is likelier than usual.", "A partly filled 5f shell has several states in r²SCAN, and a calculation can end in one that is up to 0.1 eV per atom above the lowest, with another gap and another ranking of the magnetic orders.", "The moments on protactinium are the spins alone, without the orbital moment, which opposes the spin and is usually as large or larger. The real moments on protactinium, and their order, may be quite different, or they may vanish.", "Protactinium has no stable isotope, so this crystal is radioactive.", "Its gap is called direct or indirect in the zone of the magnetic cell, which is twice as large as the crystal's primitive cell and folds its bands.", "With moments on an open 5f shell, the gap in r²SCAN+rVV10 was typically one to two thirds of HSE06's in our tests, both without spin–orbit coupling, which may narrow them.", "With spin–orbit coupling a gap in r²SCAN+rVV10 is usually too narrow, so it needn't be nearer the real one than the gap without.", "r²SCAN+rVV10 can choose the wrong magnetic order, or give one to a crystal that really has none."], "caution": "Some of these results are doubtful; see the notes after them.", "values": {"formation_energy_eV_per_atom": -0.995, "energy_above_hull_meV_per_atom": 0, "cohesive_energy_eV_per_atom": 4.06, "band_gap_eV": 0.82, "gap_is_direct": true, "least_direct_gap_eV": 0.82, "density_g_per_cm3": 6.52, "volume_Å3_per_atom": 34.29, "magnetic_order": "antiferromagnetic", "kind_of_order_is_decided_in_this_method": true, "net_moment_μB_per_formula_unit": 0.0, "formation_energy_with_spin_orbit_eV_per_atom": -0.989, "band_gap_with_spin_orbit_eV": 0.66, "dimensions_of_bonding": 3, "is_polar": false, "nearest_neighbours_Å": {"Ag–Te": 2.78, "Pa–Te": 3.1, "Rb–Te": 3.64}, "neighbours": {"Rb": "8 Te (2 at 3.64, 4 at 3.74 and 2 at 3.93 Å)", "Ag": "4 Te (2 at 2.78 and 2 at 2.81 Å) [AgTe₄ tetrahedron, angles 106 to 115°]", "Pa": "6 Te (2 at 3.10 and 4 at 3.11 Å) [PaTe₆ octahedron, angles 86 to 94°]", "Te1": "2 Ag at 2.81 Å (106° apart), 2 Pa at 3.10 Å and 2 Rb at 3.64 Å", "Te2": "1 Ag at 2.78 Å, 2 Pa at 3.11 Å and 3 Rb (2 at 3.74 and 1 at 3.93 Å)"}, "shortest_distances_of_other_pairs_Å": {"Ag–Pa": 3.72}, "lowest_mixture_of_other_formulas": [{"formula": "Rb2Ag2PaTe4", "space_group": "C2/m", "share_of_atoms": 0.5, "formation_energy_eV_per_atom": -0.931, "structure_is_from": "Alexandria"}, {"formula": "RbPa2Te5", "space_group": "I4/mcm", "share_of_atoms": 0.444, "formation_energy_eV_per_atom": -1.136, "structure_is_from": "Alexandria"}, {"formula": "Ag", "share_of_atoms": 0.056}], "energy_above_that_mixture_meV_per_atom": -25}, "structure": {"cell": {"a": 4.496, "b": 15.778, "c": 11.599}, "sites": [["Rb", "4c", 0, 0.2489, 0.25], ["Ag", "4c", 0, 0.5374, 0.25], ["Pa", "4a", 0, 0, 0], ["Te", "4c", 0, 0.93, 0.25], ["Te", "8f", 0, 0.3681, 0.5476]], "relaxed_in": "r²SCAN+rVV10", "before_relaxation": {"source": "a calculated one from the Open Quantum Materials Database", "space_group": "Cmcm", "cell": {"a": 4.462, "b": 16.29, "c": 11.585}, "sites": [["Rb", "4c", 0, 0.2486, 0.25], ["Ag", "4c", 0, 0.5373, 0.25], ["Pa", "4a", 0, 0, 0], ["Te", "4c", 0, 0.9305, 0.25], ["Te", "8f", 0, 0.3709, 0.5462]]}}, "notes_on_the_results": {"notes": ["Through its 4 Te, Ag shares edges with 4 Pa, and corners with 2 Ag (Ag–Te–Ag 106°). Through its 6 Te, Pa shares edges with 4 Ag and 2 Pa, and corners with 2 Pa (Pa–Te–Pa 138°). That count leaves out Rb.", "The relaxed crystal is itself among the listed phases, one from OQMD.", "Spin–orbit coupling changes the gap by at most a third, and on average narrows the direct gaps by under a third of the least one, so the bands are taken not to be inverted by it. Its band edges weren't searched for again with spin–orbit coupling, so its gap with that may be too wide."]}, "run_times": {"relaxation_and_ground_state": ["The learned potential PET-MAD, first guess at the structure, which DFT may not use (12 atoms): 8 s on 4 vCPUs (AMD EPYC).", "r²SCAN+rVV10 single point, 2 runs (12 atoms): 35 s (24 k-points, spin-polarised) and 38 s (120 k-points, light settings) on 4 vCPUs (Intel Xeon).", "r²SCAN+rVV10 single point, 15 runs (spin-polarised): from 15 s (12 atoms, 120 k-points, light settings) to 3.5 min (24 atoms, 90 k-points, light settings) on 16 vCPUs, summing to 14 min.", "r²SCAN+rVV10 relaxation, 2 runs (spin-polarised): 22 s (12 atoms, 120 k-points, 6 steps) and 57 s (24 atoms, 24 k-points, 5 steps) on 16 vCPUs.", "r²SCAN+rVV10 single point with band energies, 4 runs (24 atoms, spin-polarised): from 25 s (20 k-points, bands at 15 k-points) to 1.7 min (60 k-points, bands at 23 k-points) on 16 vCPUs, summing to 5.2 min.", "r²SCAN+rVV10+SOC single point with band energies (24 atoms, 20 k-points, bands at 15 k-points): 97 s on 16 vCPUs (AMD EPYC).", "Together these used 5.9 vCPU-hours."]}}